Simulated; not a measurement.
{"formula": "Ba4GdCo3O12", "space_group": "Cm", "property": "refractive index and optical absorption", "method": {"name": "r²SCAN+U by independent particles, moved to HSE06's gap, without excitons, local fields, phonons or spin–orbit coupling", "program": "dft", "known_error": "We have no test on magnets, and in our tests on 54 other crystals with direct gaps over 1.2 eV, it missed the refractive index measured below the gap by 3% on average."}, "notes": ["HSE06 can hold up moments and open a false gap in a compound that is really a metal, as many with one d electron or a mixed valence are.", "The onsets share the error of HSE06's gap. In our tests on 44 magnetic insulators of 3d metals, HSE06 missed the measured gap, mostly an edge of absorption, by 0.7 eV on average, and was usually too wide.", "Coordinates of k are in the reciprocal axes of the conventional cell.", "The remaining notes are on the crystal's structure and ground state.", "In our tests on oxides, the gap in r²SCAN with a U missed measured ones by 0.5 eV on average, and was about as often too wide as too narrow.", "r²SCAN+U can choose the wrong magnetic order, or give one to a crystal that really has none.", "With a U, an order of the d orbitals can distort a crystal far more than it really does."], "caution": "Some of these results are doubtful; see the notes after them.", "values": {"refractive_index_at_long_wavelengths": 2.47, "electronic_permittivity": 6.08, "refractive_index_at_589_nm": 3.03, "refractive_index_at_589_nm_by_polarisation": {"nearly perpendicular to the bc plane": 2.92, "along b": 2.99, "at 8° from c": 3.17}, "birefringence_at_long_wavelengths": 0.137, "birefringence_at_589_nm": 0.251, "abbe_number": null, "onset_of_direct_absorption_at_1_per_μm_eV": 1.98, "onset_above_band_gap_eV": 0.21, "onset_of_direct_absorption_at_10_per_μm_eV": 2.28, "direct_absorption_at_589_nm_per_μm": 4.2, "efficiency_of_an_ideal_solar_cell_0.5_μm_thick_by_direct_absorption_percent": 20.3}, "structure": {"cell": {"a": 9.995, "b": 5.773, "c": 10.057, "beta": 109.35}, "sites": [["Ba", "2a", 0, 0, 0], ["Ba", "2a", 0.1491, 0, 0.4536], ["Ba", "2a", 0.4105, 0, 0.2325], ["Ba", "2a", 0.5666, 0, 0.7053], ["Gd", "2a", 0.2811, 0, 0.8492], ["Co", "2a", 0.6956, 0, 0.0852], ["Co", "2a", 0.7801, 0, 0.3443], ["Co", "2a", 0.8647, 0, 0.6063], ["O", "2a", 0.0524, 0, 0.7099], ["O", "2a", 0.5058, 0, 0.9818], ["O", "2a", 0.677, 0, 0.4741], ["O", "2a", 0.8859, 0, 0.2194], ["O", "4b", 0.1681, 0.2827, 0.2217], ["O", "4b", 0.2371, 0.2701, 0.9796], ["O", "4b", 0.3252, 0.2663, 0.7038], ["O", "4b", 0.3935, 0.2859, 0.4708]], "relaxed_in": "r²SCAN+U (U = 2.3 eV on Co)", "starting_structure": "a guess, made by putting other elements into another crystal's structure, and relaxing or resizing it with learned potentials"}, "ground_state": {"method": "r²SCAN+U", "program": "dft", "energy_above_hull_meV_per_atom": 21, "magnetic_order": "ferrimagnetic", "kind_of_order_is_decided_in_this_method": false}, "notes_on_the_results": {"notes": ["Every transition is moved up by 1.09 eV, which makes the least direct gap 1.93 eV, as in HSE06. The band gap in HSE06 is 1.77 eV, and without a phonon or the flip of a spin nothing is absorbed between the two.", "The transition across r²SCAN+U's least direct gap, at a point near k = (0.64, 0, −0.33), is forbidden or nearly so: its Kane energy 2|p|²/m is under 0.01 eV. The first transition at that point whose mean Kane energy is 1 eV or more lies 3.00 eV higher.", "The polarisations' onsets lie close together: their spread, from where one reaches 1 per μm to where all do, is 0.06 eV.", "Up to 9 eV, the mean ε₂, smoothed by 0.1 eV, has peaks of 3.2 at 2.4 eV, 6.1 at 3.8 eV and 3.8 at 6.3 eV.", "Light of 589 nm lies above the direct gap, so the index there is the real part of a complex one, which we haven't tested and which can change fast with the wavelength. The mean index doesn't rise from 656 nm to 486, where it is 2.80 and 2.65, so it has no Abbe number.", "Sunlight (AM1.5G) offers 20.5 mA/cm² above the band gap of 1.77 eV, of which a film 500 nm thick on a mirror, with no reflection at its front, absorbs 15.1 by direct transitions. With only the radiative loss of a perfect absorber with that gap, a film's efficiency would be 20.3%. That is as uncertain as the absorption near the edge.", "The shift exceeds the gap that it corrects, so the strength of the absorption near the edge is uncertain. Where that absorption is strong, the index is uncertain too, even at long wavelengths. In a magnet one shift for all transitions is crude, and those within an ion's own shell, which colour many such crystals, are missing. r²SCAN+U misplaces the f levels of Gd, so the transitions from or to them are unreliable.", "The remaining notes are on the crystal's structure and ground state.", "The crystal's structure is within 0.1 Å of space group R3m.", "The crystal's relaxation began in space group R-3m with 20 atoms in the primitive cell, and didn't keep that symmetry.", "The magnetic order is undecided, since the order that was lowest in rougher runs has no final run on this structure.", "The pattern of the opposed spins is in doubt, since the order that was lowest in rougher runs seems to lack a change of structure by which the ground state gained.", "Against the structure on which the magnetic orders were first compared, the lowest one's relaxation shifts atoms by up to 0.08 Å."]}, "run_times": {"this_property": ["HSE06 single point with band energies (20 atoms, 30 k-points, bands at 10 k-points, spin-polarised): 3.9 min on 16 vCPUs (Intel Xeon).", "r²SCAN+U single point with independent-particle optics (20 atoms, 192 k-points, 201 bands, k·p interpolation between the k-points, spin-polarised): 4.5 min on 16 vCPUs (Intel Xeon).", "r²SCAN+U single point with independent-particle optics (20 atoms, 192 k-points, 1 k-point for the optics, 73 empty bands, spin-polarised): 5.1 min on 16 vCPUs (Intel Xeon).", "Together these used 3.6 vCPU-hours."]}}